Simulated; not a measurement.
{"formula": "YScSb2", "space_group": "R-3m", "property": "Bader charges", "method": {"name": "r²SCAN+rVV10, with Bader's analysis of the density", "program": "our DFT code", "known_error": "In our tests on over 100 crystals, our DFT code's and VASP's mean charges of an element differed by 0.01 e in the median, and by about 0.3 e at most, in perchlorates, where our DFT code's match a calculation with all the electrons."}, "notes": ["A Bader charge is not an oxidation state: in a salt it's usually smaller, and in an alloy it also counts how the atoms share the space.", "Our own script averages the atoms' charges, and gives any maximum of the density on a bond between two like atoms of a non-metal or metalloid to those atoms.", "Electrons between the atoms, as in an electride, count as an atom's unless the density has a maximum there.", "The values leave out spin–orbit coupling."], "values": {"mean_charges_e": {"Y": 1.72, "Sc": 1.59, "Sb": -1.66}, "mean_basin_volumes_Å3": {"Y": 16.6, "Sc": 12.4, "Sb": 40.1}}, "structure": {"cell": {"a": 4.261, "c": 20.841}, "sites": [["Y", "3a", 0, 0, 0], ["Sc", "3b", 0, 0, 0.5], ["Sb", "6c", 0, 0, 0.245]], "relaxed_in": "r²SCAN+rVV10", "starting_structure": "a calculated one from the Alexandria database"}, "ground_state": {"method": "r²SCAN+rVV10", "program": "our DFT code", "energy_above_hull_meV_per_atom": 9, "magnetic_order": "none"}, "run_times": {"this_property": ["Our DFT code, r²SCAN+rVV10 single point with Bader charges (4 atoms, 2,048 k-points): 19 s on 4 vCPUs (AMD EPYC)."]}}